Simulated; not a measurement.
{"formula": "Y2MgIr", "space_group": "P4/mmm", "property": "optical response and colour of a metal", "method": {"name": "r²SCAN", "program": "dft", "known_error": "In our tests on 21 metals, its reflectance near 633 nm missed the measured one by 4 percentage points in the median, but by 19 to 28 in copper, TiN and AuAl₂, and in an earlier test by 38 in VN."}, "notes": ["The spectrum is that of independent particles, without local fields or spin–orbit coupling. The free electrons' damping isn't calculated, but taken as 0.1 eV. The transitions between bands are smeared by 0.1 eV, and their lifetimes, which would smooth peaks and dips, are left out.", "A reflectance is a flat surface's at normal incidence, and the colour is that of its mirror reflection in daylight. They and ε are means over polarisations. The film is free-standing and has that mean ε, and the sunlight is AM1.5G. The sphere is far smaller than the wavelength, and a value for a range is a mean over photon energy. The dip is the lowest clear local minimum from 390 to 750 nm, and its place is only rough.", "The lowest plasmon is taken as the first energy at which ε₁ rises through zero with an ε₂ under 2, or under 5 if that zero is sharp. The strongest peak of energy loss can lie far higher. Over 8 eV ε₁ often grazes zero, so the plasmon can be many eV wide, and another zero could have counted. Its energy hasn't been tested against measurement."], "values": {"unscreened_plasma_energy_of_free_electrons_eV": 4.24, "least_unscreened_plasma_energy_over_polarisations_eV": 3.26, "polarisation_of_plasmon_and_onset": "across c", "lowest_plasmon_eV": 11.94, "interband_onset_eV": null, "reflectance_percent": {"450 nm": 49, "550 nm": 49, "633 nm": 46, "650 nm": 46}, "permittivity_at_633_nm": {"ε1": 0.71, "ε2": 14}, "dip_in_reflectance": {"wavelength_nm": 690, "reflectance_percent": 45}, "interband_ε2": {"0.5 eV": 89, "0.75 eV": 38, "1 eV": 22, "1.25 eV": 14, "1.5 eV": 11, "2 eV": 14, "3 eV": 9.4, "5 eV": 10}, "colour_CIELAB": {"L*": 75, "a*": 0, "b*": 0, "C*": 0}, "sunlight_absorbed_by_an_opaque_piece_percent": 42, "daylight_through_a_10_nm_film_percent": 32, "width_of_hyperbolic_range_eV": 0.0, "absorption_of_a_small_sphere_in_water_um2_per_um3": {"400 to 700 nm": 21, "700 to 1350 nm": 9.0}, "mean_interband_ε2_from_800_to_2500_nm": 28}, "structure": {"cell": {"a": 3.504, "c": 7.816}, "sites": [["Y", "2g", 0, 0, 0.2924], ["Mg", "1c", 0.5, 0.5, 0], ["Ir", "1d", 0.5, 0.5, 0.5]], "relaxed_in": "r²SCAN", "starting_structure": "a calculated one from the Alexandria database"}, "ground_state": {"method": "r²SCAN", "program": "dft", "energy_above_hull_meV_per_atom": 73, "magnetic_order": "none"}, "notes_on_the_results": {"notes": ["The free electrons' plasma energy is 4.24 eV (4.6 across c and 3.3 along c). The plasmon is given for light polarised across c, where the crystal conducts best. That polarisation's ε₁ first rises through zero at 1.73 eV, but with an ε₂ of 11 that is too damped to count as a plasmon. The lowest zero that is sharp, or has little loss, is the plasmon at 11.94 eV.", "Up to 8 eV, the mean ε₂ of the transitions between bands has local peaks of 14 at 2.1 eV and 12 at 4.7 eV. For light polarised across c, the ε₂ of the transitions between bands is already over 1 at 0.3 eV, the lowest energy that is looked at, so no onset is given. A clear window, in which it stays under 1 just above the plasmon, is looked for only where the plasmon lies under 5 eV.", "At 633 nm, by axis, ε is 1.5 + 13i across c and −0.77 + 14i along c. Depending on the polarisation, it reflects 45% across c and 49% along c, a contrast of 3 points by the unrounded values.", "Between 0.5 and 5 eV, a small sphere of it in water absorbs with its most prominent peak at 3.28 eV, where its cross-section for each volume is 47 μm² per μm³ and ε is −1.6 + 6.2i for the polarisation that absorbs most. The sphere's plasmon needs ε₁ near −3.5 and a small ε₂.", "From 1.73 eV to 2.13 eV, ε₁ is negative for one polarisation and positive for another, and that is the widest of several such stretches. But to count as hyperbolic it has to be larger in size than ε₂ in both, and no such range is 0.05 eV wide. Within that stretch it comes nearest at 1.84 eV, where ε is 1.6 + 12i across c and −1.8 + 14i along c."]}, "run_times": {"this_property": ["r²SCAN single point with independent-particle optics (4 atoms, 576 k-points, 70 bands, k·p interpolation between the k-points): 37 s on 4 vCPUs (AMD EPYC)."]}}